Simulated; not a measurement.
{"formula": "CuMn2O4", "space_group": "I4_1/amd", "property": "surface energy and work function", "of": {"face": "(1 0 1)", "terminations": ["Mn, with Cu at 0.60 Å beneath it as cut", "Cu, with 3 O at 0.66 Å beneath it as cut"]}, "method": {"name": "r²SCAN on a slab", "program": "dft", "known_error": "In our r²SCAN tests on four faces of Fe and Ni, work functions were 0.25 to 1.0 eV too low, and Fe's mean surface energy matched measurement; other magnets' are untested."}, "notes": ["The slab was started in the crystal's magnetic order, and no other was tried at the face.", "The surface stress is rough: in our test on one face of a metal, it went from 0.8 to 1.9 N/m with the mesh and the thickness.", "The moments are sizes, for each element's outermost atoms, however deep those lie. Each is within a sphere whose radius is about 0.4 of its atom's shortest bond, so a change in that bond at the face changes the value by that alone.", "The cut breaks 10.0 Mn–O (1.91 to 2.01 Å) and 6.7 Cu–O (1.99 Å) bonds per nm², for the two new faces together.", "The slab's two sides differ, so its energy and stress are their means, and any pair of numbers is in the order of the terminations.", "The slab's atoms weren't shaken in DFT, so any distortion that orders the orbitals at the face may have been missed. In our tests with a U on six faces whose ions have a choice of orbitals, shaking lowered two surface energies, by 12 and 23%.", "The slab is bare and stoichiometric. A learned potential (PET-OMat) chose its cut and starting positions, from which r²SCAN relaxed it, with its middle held. A reconstruction may have been missed, and no other thickness was tried.", "The remaining notes are on the crystal's structure and ground state.", "r²SCAN binds monovalent Cu in oxides too weakly against divalent Cu and the metal, by about 0.1 eV for each Cu atom in our test against measurement. So it makes Cu₂O unstable against CuO and Cu, though the real one is stable.", "Without a U, r²SCAN can turn an insulating oxide or halide with moments into a metal.", "r²SCAN can give a metal moments that are too large, or that the real one lacks, and can choose the wrong order."], "caution": "Some of these results are doubtful; see the notes after them.", "structure": {"origin_choice": 2, "cell": {"a": 5.987, "c": 7.997}, "sites": [["Cu", "4a", 0, 0.75, 0.125], ["Mn", "8d", 0, 0, 0.5], ["O", "16h", 0, 0.0272, 0.262]], "relaxed_in": "r²SCAN", "starting_structure": "a calculated one from the Materials Project", "slab": {"atoms": 42, "thickness_A": 14.4, "surface_cell": {"a": 5.82, "b": 5.82, "gamma": 61.9}}}, "values": {"mean_surface_energy_J_per_m2": 1.03, "work_function_eV": [3.36, 5.62], "mean_tensile_surface_stress_averaged_over_directions_N_per_m": -0.2, "outer_atoms_move_out_from_slab_middle_A": [{"Mn": 0.02}, {"Cu": -0.69}], "moment_within_spheres_of_topmost_atoms_μB": [{"Mn": 3.9}, {"Mn": 2.55}], "their_moment_within_spheres_in_the_crystal_μB": [{"Mn": 2.98}, {"Mn": 2.98}]}, "ground_state": {"method": "r²SCAN", "program": "dft", "energy_above_hull_meV_per_atom": 28, "magnetic_order": "antiferromagnetic"}, "notes_on_the_results": {"notes": ["In r²SCAN+U (U = 1.7 eV on Mn) the crystal is a metal. Here it's relaxed and cut without the U, which our slabs keep only for closed shells, or for magnets with a clear gap. The slab's d or f electrons may still have settled in other orbitals than the crystal's, which isn't checked directly.", "Another cut of this face gives 0.86 J/m².", "The remaining notes are on the crystal's structure and ground state.", "The crystal's relaxation began in space group Fd-3m with 14 atoms in the primitive cell, and didn't keep that symmetry.", "Another structure of this formula, one from the Materials Project in space group Imma, lies 15 meV per atom below the crystal.", "Against the structure on which the magnetic orders were first compared, the lowest one's relaxation strains the crystal by up to 4.2%."]}, "run_times": {"this_property": ["The learned potential PET-OMat, first guess at the structure, which DFT may not use (14 atoms): 11 s on 4 vCPUs (AMD EPYC).", "The learned potential PET-OMat, screening and relaxations of candidate slabs, 4 runs: from 92 s (at most 134 atoms, 1 face) to 6.1 min (at most 96 atoms, 12 faces) on 16 vCPUs (AMD EPYC), summing to 15 min.", "r²SCAN relaxation in a fixed cell, 7 runs (spin-polarised, cell with vacuum): from 1.8 min (42 atoms, 49 k-points, 6 steps) to 10 min (84 atoms, 28 k-points, 12 steps) on 16 vCPUs (AMD EPYC), summing to 48 min.", "r²SCAN single point, 14 runs (spin-polarised): from 46 s (14 atoms, 1,400 k-points) to 9.3 min (84 atoms, 50 k-points, cell with vacuum) on 16 vCPUs (AMD EPYC), summing to 61 min.", "r²SCAN single point with band energies, 2 runs (84 atoms, spin-polarised, cell with vacuum): 7.9 min (49 k-points, bands at 16 k-points) and 8.1 min (60 k-points, bands at 22 k-points) on 16 vCPUs (AMD EPYC).", "Together these used 37 vCPU-hours.", "These runs were for 7 cuts of its faces together."]}}